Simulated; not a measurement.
{"formula": "Ba2YTaO6", "space_group": "C2/m", "property": "band gap under pressure", "method": {"name": "r²SCAN, from cells of slightly less and more volume with the shape and atoms relaxed, at 0 K", "program": "dft", "known_error": "In our tests of r²SCAN on nine mostly stiff crystals without moments, the gap's dE/d ln V was on average 1.0 eV from the measured one and its dE/dP 7 meV per GPa, though a soft crystal's error per GPa can be many times that."}, "notes": ["The slopes leave out spin–orbit coupling, which can change them.", "The remaining notes are on the crystal's structure and ground state.", "In a wide-gap oxide of Ti, V, Nb, Ta, Mo or W, the gap in r²SCAN is typically 0 to 15% below the measured edge of absorption, by our tests."], "caution": "Some of these results are doubtful; see the notes after them.", "values": {"gap_slope_with_pressure_meV_per_GPa": 19.9, "gap_slope_with_log_volume_eV": -2.92, "least_direct_gap_slope_with_log_volume_eV": -3.34, "hydrostatic_bulk_modulus_GPa": 147}, "measured": ["Measured on Ba2YTaO6 (Fm-3m): bulk modulus 157 GPa (powder, synchrotron X-ray diffraction in a diamond anvil cell)."], "structure": {"cell": {"a": 10.344, "b": 5.973, "c": 5.989, "beta": 125.33}, "sites": [["Ba", "4i", 0.2498, 0, 0.7489], ["Y", "2a", 0, 0, 0], ["Ta", "2d", 0, 0.5, 0.5], ["O", "4i", 0.2647, 0, 0.2299], ["O", "8j", 0.0178, 0.2641, 0.2829]], "relaxed_in": "r²SCAN", "starting_structure": "a guess, made by putting other elements into another crystal's structure, and relaxing or resizing it with learned potentials"}, "ground_state": {"method": "r²SCAN", "program": "dft", "energy_above_hull_meV_per_atom": 0, "band_gap_eV": 4.09, "band_gap_with_spin_orbit_eV": 4.03, "magnetic_order": "none"}, "notes_on_the_results": {"notes": ["With 2% less and more volume (steps of 0.02 in ln V), and the shape and atoms relaxed, the pressure changes by +3.07 and −2.80 GPa, which is a bulk modulus of 147 GPa. Each 1% of volume changes a by 0.34%, b by 0.34% and c by 0.30%, and the angles too.", "The r²SCAN gap changes by +55 meV when squeezed and by −62 meV when stretched, so dE/d ln V is −2.92 eV and dE/dP is 19.9 meV per GPa.", "The least direct gap changes by +66 meV when squeezed and by −67 meV when stretched, so its dE/d ln V is −3.34 eV and its dE/dP is 22.8 meV per GPa.", "Its elastic constants didn't settle whether the structure is mechanically stable, and these results are for it with its symmetry kept."]}, "run_times": {"this_property": ["r²SCAN relaxation in a fixed cell, 7 runs (10 atoms, 294 k-points): from 7 s (1 step) to 15 s (4 steps) on 16 vCPUs, summing to 70 s.", "r²SCAN single point with band energies, 3 runs (10 atoms, 4×4×4 k-mesh): from 8 s (bands at 75 k-points) to 28 s (bands at 74 k-points) on 4 vCPUs (Intel Xeon), summing to 64 s.", "Together these used 23 vCPU-minutes."]}}